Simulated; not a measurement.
{"formula": "BaSiP2", "space_group": "I-42d", "property": "large polarons", "method": {"name": "r²SCAN+rVV10, by Fröhlich's model and Feynman's solution of it, from the band masses, the Born charges and the vibrations at Γ, with the response to a field in r²SCAN", "program": "dft", "known_error": "In our tests on six simple semiconductors and halides, the electrons' coupling lay within 20% of the value that follows from measurements in five (listed by Devreese, arXiv:cond-mat/0004497) and was half of it in CuCl (whose measured phonon we took from memory), and holes, edges of d or f bands and compounds of Pb, Bi or Po weren't tested."}, "notes": ["Masses are in electron masses, at the polar phonons' energy from each band edge, and α is the Fröhlich coupling. The model leaves out short-range forces, which can trap a carrier whatever its α."], "caution": "Some of these results are doubtful; see the notes after them.", "structure": {"cell": {"a": 7.07, "c": 7.798}, "sites": [["Ba", "4a", 0, 0, 0], ["Si", "4b", 0, 0, 0.5], ["P", "8d", 0.355, 0.25, 0.125]], "relaxed_in": "r²SCAN+rVV10", "starting_structure": "a calculated one from the Alexandria database"}, "values": {"electron_frohlich_coupling": 0.634, "electron_polaron_binding_meV": 20, "electron_polaron_mass_m_e": 0.49, "hole_frohlich_coupling": 0.704, "hole_polaron_binding_meV": 22, "hole_polaron_mass_m_e": 0.64, "mean_longitudinal_polar_phonon_meV": 31}, "ground_state": {"method": "r²SCAN+rVV10", "program": "dft", "energy_above_hull_meV_per_atom": 38, "magnetic_order": "none"}, "notes_on_the_results": {"notes": ["ε∞ is 9.07 and ε₀ is 14.8, and 1/ε∞ − 1/ε₀, as a mean over directions, is 0.0429. The longitudinal polar modes that screen most lie between 16 and 62 meV. One mean stands for them only roughly.", "Electrons, at Γ: the conductivity mass is 0.44, and α uses ⟨√m⟩² = 0.45. Summed over the polar modes, α is 0.63, and with a mean phonon of 31 meV the length √(ħ/2mω) is 16.6 Å. The polaron is bound by 19.6 meV, and its mass is 0.49.", "Holes, at Γ: the conductivity mass is 0.55, and α uses ⟨√m⟩² = 0.60. Summed over the polar modes, α is 0.70, and with a mean phonon of 31 meV the length √(ħ/2mω) is 14.2 Å. The polaron is bound by 22.4 meV, and its mass is 0.64. With the band's anisotropy, the coupling is taken to add to the polaron's mass as α = 0.82 would in a round band.", "With so narrow a calculated gap, ε∞ and a light band's mass can be far off, and the polarons' values with them.", "The remaining notes are on the crystal's structure and ground state.", "The crystal lies 38 meV per atom above another structure of this formula, one from Alexandria in space group C2/c.", "At its size, the gap in r²SCAN+rVV10 is typically 20 to 40% too narrow, by our tests, and can be under half the real one."]}, "run_times": {"this_property": ["r²SCAN+rVV10 finite-difference Γ-point phonons with their ground state (8 atoms, 5×5×5 k-mesh): 33 s on 16 vCPUs (Intel Xeon).", "r²SCAN DFPT permittivity and Born charges with their ground state (8 atoms, 5×5×5 k-mesh, further k-points of its own for the field's response): 8 s on 16 vCPUs (Intel Xeon).", "r²SCAN+rVV10 single point with band energies (8 atoms, 5×5×5 k-mesh, bands at 49 k-points): 23 s on 4 vCPUs (Intel Xeon).", "Together these used 12 vCPU-minutes."]}}